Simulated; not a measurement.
{"formula": "VRuRhIr", "space_group": "Pmmm", "property": "plasma frequency and Fermi velocity", "method": {"name": "r²SCAN", "program": "The DFT code and BoltzTraP2 26.3.1", "known_error": "In our tests on 28 metals, its plasma frequencies missed the measured ones by 13% in the median and were mostly too high, most of all in the magnets Fe and FeSn, at 1.7 and 2.6 times the measured."}, "notes": ["BoltzTraP2 interpolated the bands from 559 irreducible k-points. The sums over the Fermi surface are at 300 K, without spin–orbit coupling. The plasma frequency is Drude's, unscreened. All electrons are taken to have one mean free path λ, which isn't calculated. Correlations that make electrons heavier are left out."], "values": {"plasma_frequency_eV": 6.09, "rms_fermi_velocity_1e5_m_per_s": 5.05, "resistivity_times_mean_free_path_1e-16_ohm_m2": 7.29, "lowest_plasma_frequency_eV": 5.74, "highest_plasma_frequency_eV": 6.56, "resistivity_times_mean_free_path_along_best_axis_1e-16_ohm_m2": 6.62, "resistivity_times_mean_free_path_along_worst_axis_1e-16_ohm_m2": 7.99}, "structure": {"cell": {"a": 3.775, "b": 3.784, "c": 3.794}, "sites": [["V", "1a", 0, 0, 0], ["Ru", "1f", 0.5, 0.5, 0], ["Rh", "1g", 0, 0.5, 0.5], ["Ir", "1d", 0.5, 0, 0.5]], "relaxed_in": "r²SCAN", "starting_structure": "a calculated one from the Alexandria database"}, "ground_state": {"method": "r²SCAN", "program": "dft", "energy_above_hull_meV_per_atom": 15, "magnetic_order": "none"}, "notes_on_the_results": {"notes": ["The plasma frequency is 6.56 eV along c, 5.94 along b and 5.74 along a, with a root mean square of 6.09. On their own k-mesh, these sums have 0.75 states per eV and atom at the Fermi level.", "The resistivity times λ is 6.62 × 10⁻¹⁶ Ω m² along c, 7.38 along b and 7.99 along a, with a harmonic mean of 7.29."]}, "run_times": {"this_property": ["r²SCAN single point with band energies, 3 runs (4 atoms, 896 k-points): from 10 s (bands at 225 k-points) to 15 s (bands at 320 k-points) on 4 vCPUs (AMD EPYC), summing to 40 s.", "BoltzTraP2, band interpolation and Boltzmann transport, 2 runs (4 atoms, 8 bands): 11 s (225 irreducible k-points) and 11 s (559 irreducible k-points) on 4 vCPUs (AMD EPYC).", "Together these used 4.1 vCPU-minutes."]}}